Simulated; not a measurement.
{"title": "On CoCl₂(10-14), one Co atom takes 1 CO", "sort": "ligand addition", "process": "A model of a step in thermal atomic layer etching. Materials and reagents are varied systematically, so this pair needn't be a known or workable etch.", "surface": "CoCl₂(10-14). The reacting atom is one of the top Co atoms, chosen for its low coordination. It starts with 5 Cl as neighbours, of which no Cl is terminal.", "notation": "Each energy is that of its equation's right side less the left, so it's negative where energy is released. What isn't in square brackets is a gas.", "series": [{"series": "On chlorides, heavier halides and chlorinated surfaces, a metal atom takes 1 CO", "what_changes": "the surface", "here": "CoCl₂(10-14)"}, {"series": "On the (10-14) face of a dichloride of the CdCl₂ type, a metal atom takes 1 CO", "what_changes": "the compound", "here": "CoCl₂"}, {"series": "On CoCl₂(10-14), one Co atom takes 1 of a neutral base", "what_changes": "the ligand", "here": "CO"}, {"series": "On CoCl₂(10-14), one Co atom takes one CO after another", "what_changes": "their number", "here": 1}], "method": {"slab": "The slab was cut from the crystal, at r²SCAN+rVV10's lattice, as a stoichiometric and nonpolar one whose ending the learned potential PET-MAD chose. Both its sides were relaxed in r²SCAN+rVV10 before its lowest atoms were held. Its ions start in high spin, all parallel. The searches for lower electronic states keep that order, and no Hubbard U is used. For this record DFT relaxed all but the 18 held atoms of the slab's 72 (Co₂₄Cl₄₈), in a periodic cell of 12.70 by 12.70 Å at 67° (1.49 nm²) that is 27.5 Å high.", "dft": "Plane-wave PAW DFT in our DFT code, with a cutoff of 570 eV (around which the plane waves fade out), the Γ point alone, Gaussian smearing of 0.02 eV and a dipole correction. Each gas is one molecule in a box, at the same cutoff. Structures were converged on r²SCAN+rVV10's own forces, to 0.03 eV/Å unless a doubt says otherwise, by our optimiser, in which a learned potential only chooses the next point. Each energy is then a single point with a search for lower electronic states, magnetic ones included. The values in HSE06-D3(BJ), rev-vdW-DF2, RPBE and ωB97M-V are such single points on r²SCAN+rVV10's structures, and not those methods' own minima or saddles. RPBE has no dispersion term, so can put a state that dispersion binds, as it does a large adsorbed molecule, far too high.", "search": "Each changed surface was searched with the potential PET-MAD-S 1.6, learned from r²SCAN without spin, with D3(BJ) added, in 288 to 480 relaxations from random starts, short hot dynamics, ligands placed anew and hops of anions. That potential was shown Mg in place of Co, and Zn for the reacting atom, and in a second search Co itself there, for low spin. The lowest forms were then annealed and ranked again by a second learned potential, for further starts. Only forms in which every ligand is whole and bonded to the reacting atom, and no other metal atom has moved by over 1.6 Å, were counted. Those counts include a deeper search, from new starts and with more moves of anions, for the surface without its Co atom and 2 Cl. The vacancy was also searched without the limit on moves, which gained 0.1 eV at most. Molecules' shapes and spins were searched with the learned potential OrbMol-v2. DFT relaxed the lowest one or few of each, and its own lowest is given. A lower form may exist.", "crystal": "The bulk crystal is CoCl₂ in the space group R-3m, relaxed in r²SCAN+rVV10, with a 7×7×7 mesh of k-points. It starts as a ferromagnet, and its largest moment in μB ends at 2.7 in HSE06-D3(BJ), 2.5 in RPBE, 2.5 in rev-vdW-DF2, 2.6 in r²SCAN+rVV10 and 2.7 in ωB97M-V."}, "known_errors": ["This sort of step hasn't been checked against measurements on surfaces.", "A search with twice the effort and another seed led DFT to a form of one of the changed surfaces over 0.1 eV lower in 11 of 46 repeated cases (by up to 1.33 eV). Those repeats were made without any deeper search. On halides, slabs with 1.5 to 2.1 times the atoms changed 12 cases' energies by 0.076 eV on average (2.1% of their mean size), and by at most 0.22. VASP, on the same structures and where it found the same total moments, changed 26 cases' energies by 0.035 eV on average (1.3% of their mean size), and by at most 0.18. A finer k-mesh changed 24 cases' energies by 0.007 eV on average (0.2% of their mean size), and by at most 0.08.", "With two or more ligands on the atom, one search alone can miss a far lower form. ", "Molecules and crystals passed our check of the changes between like cases, against measured or tabulated enthalpies, which include the vibrations that these energies lack. r²SCAN+rVV10's mean errors, with their shares of the enthalpies' mean size, were 0.17 eV (5%) for 19 sublimations of halides, 0.10 eV (9%) for 13 gaseous dimers and adducts, 0.31 eV (33%) for 9 gas reactions that each exchange two to four F for Cl (half of it from InF₃ alone) and 0.33 eV (35%) for 4 reactions that form gaseous acetylacetonates. In the first two groups its values mostly lie above the enthalpies. On r²SCAN+rVV10's structures the four shares were 4, 8, 50 and 52% in HSE06-D3(BJ); 11, 10, 39 and 46% in rev-vdW-DF2; 43, 42, 41 and 53% in RPBE; 4, 5, 35 and 24% in ωB97M-V.", "Energies are electronic ones, extrapolated to no smearing, with no zero-point, thermal or entropy terms and no spin–orbit coupling. They hold for this slab and coverage, and the slab's size wasn't varied for this case.", "These are differences between minima. No barrier was calculated, nor any decomposition of the ligands, and each gas is the one written molecule, though some would condense or form larger ones."], "values": [{"quantity": "energy to take up the last ligand", "definition": "[the starting surface] + CO → [the surface with 1 CO on its Co atom]", "eV": {"r²SCAN+rVV10": -0.63, "HSE06-D3(BJ)": -0.41, "rev-vdW-DF2": -0.68, "RPBE": -0.29, "ωB97M-V": -0.3}, "agreement": "The 4 methods with dispersion agree on the sign, and span 0.38 eV, or 60% of r²SCAN+rVV10's value. RPBE, without dispersion, has the same sign as r²SCAN+rVV10."}, {"quantity": "energy for the atom to leave with its ligands", "definition": "[the surface with 1 CO on its Co atom] → [the surface without its Co atom and 2 Cl] + CoCl₂(CO)", "eV": {"r²SCAN+rVV10": 2.69, "HSE06-D3(BJ)": 3.36, "rev-vdW-DF2": 1.61, "RPBE": 0.35, "ωB97M-V": 3.63}, "agreement": "The 4 methods with dispersion agree on the sign, and span 2.02 eV, or 75% of r²SCAN+rVV10's value. RPBE, without dispersion, has the same sign as r²SCAN+rVV10."}, {"quantity": "energy for the atom to leave as its plain halide", "definition": "[the starting surface] → [the surface without its Co atom and 2 Cl] + CoCl₂", "eV": {"r²SCAN+rVV10": 2.85, "HSE06-D3(BJ)": 3.03, "rev-vdW-DF2": 2.12, "RPBE": 0.88, "ωB97M-V": 3.11}, "agreement": "The 4 methods with dispersion agree on the sign, and span 0.99 eV, or 35% of r²SCAN+rVV10's value. RPBE, without dispersion, has the same sign as r²SCAN+rVV10."}, {"quantity": "energy of the whole removal from this site", "definition": "[the starting surface] + CO → [the surface without its Co atom and 2 Cl] + CoCl₂(CO)", "eV": {"r²SCAN+rVV10": 2.06, "HSE06-D3(BJ)": 2.95, "rev-vdW-DF2": 0.93, "RPBE": 0.06, "ωB97M-V": 3.33}, "agreement": "The 4 methods with dispersion agree on the sign, and span 2.40 eV, or 117% of r²SCAN+rVV10's value. RPBE, without dispersion, has the same sign as r²SCAN+rVV10."}, {"quantity": "energy of the whole removal from the bulk crystal", "definition": "[one Co atom's share of the bulk crystal] + CO → CoCl₂(CO)", "eV": {"r²SCAN+rVV10": 1.51, "HSE06-D3(BJ)": 2.28, "rev-vdW-DF2": 0.69, "RPBE": -0.05, "ωB97M-V": 2.6}, "agreement": "The 4 methods with dispersion agree on the sign, and span 1.91 eV, or 126% of r²SCAN+rVV10's value. RPBE, without dispersion, has the opposite sign to r²SCAN+rVV10."}], "notes": ["For the surface with 1 CO on its Co atom, a form whose total moment is 2 μB smaller lies only 0.06 eV higher in r²SCAN+rVV10. The other methods didn't calculate it.", "For CoCl₂(CO), a form whose total moment is 2 μB larger lies only 0.00 eV higher in r²SCAN+rVV10. The other methods didn't calculate it.", "HSE06-D3(BJ)'s values are less sure, since the program warned of the starting surface, the surface with 1 CO on its Co atom and the surface without its Co atom and 2 Cl (dispersion reference change).", "D3's coefficients for Co switch near these structures, by a step of about 0.05 eV for each such atom, so HSE06-D3(BJ)'s values, and any that build on them, are less sure."], "states": {"about": "All of these are r²SCAN+rVV10's, unless a key names another method. An atom's number is its place in the cell, and a bonded neighbour is any atom within about 1.3 times the sum of the covalent radii. Atoms' moments are Hirshfeld's. A slab's gap and edges are those of the whole thin slab at its k-points, surface states and underside included, so they aren't the material's own. Where a molecule has no bound empty level, its LUMO is a state of its box. The dipole is the whole cell's, and is positive where its positive end is on top. Numbers differ from state to state. Positions are those of the reacting atom, its ligands and their bonded neighbours, or of the atoms around a vacancy, with the vacuum along +z.", "each": [{"state": "the starting surface", "formula": "Co₂₄Cl₄₈", "bonded_neighbours_Å": {"Co15": "Cl63 2.32, Cl62 2.32, Cl44 2.35, Cl60 2.49, Cl45 2.49"}, "bonds_that_tie_it_to_the_surface_Å": {"Co15": [2.32, 2.32, 2.35, 2.49, 2.49]}, "bader_charges_e": {"Co15": 1.21}, "moments_muB": {"cell": 72.0, "Co15": 2.64, "sizes on the other Co": "2.62 to 2.64"}, "gap_eV": {"r²SCAN+rVV10": 1.56, "HSE06-D3(BJ)": 3.9}, "band_edges_from_the_vacuum_eV": {"r²SCAN+rVV10": {"highest_filled": -6.66, "lowest_empty": -5.1}, "HSE06-D3(BJ)": {"highest_filled": -7.62, "lowest_empty": -3.72}}, "dipole_e_Å": 0.01, "positions_Å": "Co15 14.56 9.95 13.64; Cl44 14.70 9.74 11.30; Cl45 14.06 7.51 13.74; Cl60 17.00 9.46 13.74; Cl62 15.25 12.11 14.14; Cl63 12.31 10.15 14.15"}, {"state": "the surface with 1 CO on its Co atom", "formula": "Co₂₄COCl₄₈", "other_starts_relaxed_by_dft_lie_higher_by_eV": [0.06], "bonded_neighbours_Å": {"Co15": "C73 1.98, Cl63 2.40, Cl62 2.41, Cl45 2.48, Cl60 2.48, Cl44 2.49"}, "bonds_that_tie_it_to_the_surface_Å": {"Co15": [2.4, 2.41, 2.48, 2.48, 2.49]}, "ligands'_bonds_to_metal_atoms_Å": ["CO: C73–Co15 1.98"], "rise_from_its_starting_place_Å": 0.32, "bader_charges_e": {"Co15": 1.23, "C73": 1.13, "sum over the ligands": -0.02}, "moments_muB": {"cell": 72.0, "Co15": 2.57, "sizes on the other Co": "2.62 to 2.64"}, "gap_eV": {"r²SCAN+rVV10": 1.3, "HSE06-D3(BJ)": 3.58}, "band_edges_from_the_vacuum_eV": {"r²SCAN+rVV10": {"highest_filled": -6.44, "lowest_empty": -5.14}, "HSE06-D3(BJ)": {"highest_filled": -7.35, "lowest_empty": -3.77}}, "dipole_e_Å": 0.18, "positions_Å": "Co15 14.63 9.84 13.95; Cl44 14.70 9.73 11.47; Cl45 14.03 7.44 13.77; Cl60 17.07 9.46 13.77; Cl62 15.27 12.15 14.06; Cl63 12.25 10.15 14.06; C73 14.61 9.87 15.93; O74 14.54 9.98 17.05"}, {"state": "CO", "formula": "CO", "bader_charges_e": {"C1": 1.21}}, {"state": "the surface without its Co atom and 2 Cl", "formula": "Co₂₃Cl₄₆", "other_starts_relaxed_by_dft_lie_higher_by_eV": [0.93], "bonded_neighbours_Å": {"Cl43": "Co7 2.34, Co23 2.34", "Cl59": "Co10 2.22, Co23 2.44", "Cl60": "Co16 2.22, Co7 2.44", "Co23": "Cl43 2.34, Cl53 2.43, Cl59 2.44, Cl56 2.50, Cl50 2.50, Cl48 2.52", "Co7": "Cl43 2.34, Cl53 2.43, Cl60 2.44, Cl45 2.50, Cl32 2.51, Cl30 2.52", "Co10": "Cl59 2.22, Cl58 2.27, Cl57 2.29, Cl56 2.29", "Co16": "Cl60 2.22, Cl61 2.27, Cl47 2.29, Cl45 2.29"}, "moments_muB": {"cell": 69.0, "sizes on the other Co": "2.60 to 2.64"}, "gap_eV": {"r²SCAN+rVV10": 1.39, "HSE06-D3(BJ)": 3.7}, "dipole_e_Å": 0.09, "positions_Å": "Co7 14.15 7.48 11.44; Co10 18.08 11.65 13.58; Co16 11.62 7.37 13.58; Co23 16.99 9.37 11.44; Cl43 14.69 9.75 11.33; Cl59 17.01 9.72 13.85; Cl60 13.81 7.60 13.85"}, {"state": "CoCl₂(CO)", "formula": "CoCOCl₂", "other_starts_relaxed_by_dft_lie_higher_by_eV": [0.0], "bonded_neighbours_Å": {"Co1": "C4 1.71, Cl2 2.08, Cl3 2.08"}, "bader_charges_e": {"Co1": 1.0, "Cl2": -0.49, "Cl3": -0.49, "C4": 1.11}, "moments_muB": {"molecule": 1.0, "Co1": 0.98}, "homo_lumo_gap_eV": {"r²SCAN+rVV10": 1.56, "HSE06-D3(BJ)": 3.18}, "positions_Å": "Co1 8.06 7.91 8.89; Cl2 9.59 6.88 9.83; Cl3 6.40 9.15 8.71; C4 8.32 7.48 7.25; O5 8.50 7.20 6.16"}, {"state": "CoCl₂", "formula": "CoCl₂", "bonded_neighbours_Å": {"Co1": "Cl2 2.06, Cl3 2.06"}, "bader_charges_e": {"Co1": 1.06, "Cl3": -0.53}, "moments_muB": {"molecule": 3.0, "Co1": 2.58, "Cl2": 0.21, "Cl3": 0.21}}]}, "run_times": ["r²SCAN+rVV10 relaxation in our DFT code, with the learned potential PET-MAD choosing the steps, 7 runs (69 to 74 atoms): 333 to 756 s each on 16 vCPUs (AMD EPYC).", "r²SCAN+rVV10 single point in our DFT code, with a search for lower electronic states, 7 runs (69 to 74 atoms): 234 to 460 s each on 16 vCPUs (AMD EPYC).", "search for low forms with the learned potential PET-MAD and D3(BJ), 6 runs (69 to 74 atoms): 333 to 1,533 s each on 16 vCPUs (AMD EPYC, Intel Xeon).", "search for low forms with the learned potential PET-MAD and D3(BJ) (72 atoms): 906 s on 32 vCPUs (Intel Xeon).", "rev-vdW-DF2 single point in our DFT code, with a search for lower electronic states, 4 runs (69 to 74 atoms): 100 to 233 s each on 16 vCPUs (AMD EPYC).", "RPBE single point in our DFT code, with a search for lower electronic states, 4 runs (69 to 74 atoms): 73 to 152 s each on 16 vCPUs (AMD EPYC).", "HSE06-D3(BJ) single point in our DFT code, with a search for lower electronic states, 2 runs (69 to 72 atoms): 38 to 58 s each on one H100.", "ωB97M-V single point in our DFT code, with a search for lower electronic states, 3 runs (69 to 72 atoms): 124 to 126 s each on one H200.", "anneals by molecular dynamics, and relaxations with a learned potential, and not DFT, 3 runs (69 to 74 atoms): 67 to 108 s each on one shared H100.", "HSE06-D3(BJ) single point in our DFT code, with a search for lower electronic states, 2 runs (69 to 74 atoms): 46 to 52 s each on one H200.", "ωB97M-V single point in our DFT code, with a search for lower electronic states (74 atoms): 137 s on one H100.", "search for a molecule's low forms with the learned potential OrbMol-v2, 3 runs (3 to 5 atoms): 7 to 15 s each on 8 vCPUs (AMD EPYC, Intel Xeon).", "r²SCAN+rVV10 relaxation of a molecule in our DFT code, with the learned potential OrbMol-v2 choosing the steps, 4 runs (2 to 5 atoms): 11 to 153 s each on 16 vCPUs (AMD EPYC).", "r²SCAN+rVV10 single point of a molecule in our DFT code, with a search for lower electronic states, 2 runs (2 to 3 atoms): 36 to 79 s each on 8 vCPUs (AMD EPYC).", "rev-vdW-DF2 single point of a molecule in our DFT code, with a search for lower electronic states, 2 runs (2 to 3 atoms): 18 to 40 s each on 8 vCPUs (AMD EPYC).", "RPBE single point of a molecule in our DFT code, with a search for lower electronic states, 2 runs (2 to 3 atoms): 11 to 25 s each on 8 vCPUs (AMD EPYC).", "HSE06-D3(BJ) single point of a molecule in our DFT code, with a search for lower electronic states (2 atoms): 18 s on 8 vCPUs (AMD EPYC).", "ωB97M-V single point of a molecule in our DFT code, with a search for lower electronic states (2 atoms): 92 s on 8 vCPUs (AMD EPYC).", "r²SCAN+rVV10 single point of a molecule in our DFT code, with a search for lower electronic states, 2 runs (5 atoms): 40 to 100 s each on 16 vCPUs (AMD EPYC).", "rev-vdW-DF2 single point of a molecule in our DFT code, with a search for lower electronic states (5 atoms): 27 s on 16 vCPUs (AMD EPYC).", "RPBE single point of a molecule in our DFT code, with a search for lower electronic states (5 atoms): 20 s on 16 vCPUs (AMD EPYC).", "HSE06-D3(BJ) single point of a molecule in our DFT code, with a search for lower electronic states, 2 runs (3 to 5 atoms): 12 to 17 s each on one H200.", "ωB97M-V single point of a molecule in our DFT code, with a search for lower electronic states, 2 runs (3 to 5 atoms): 20 to 27 s each on one H200.", "r²SCAN+rVV10 single point of the bulk crystal in our DFT code, with a search for lower electronic states (3 atoms): 8 s on 16 vCPUs (AMD EPYC).", "rev-vdW-DF2 single point of the bulk crystal in our DFT code, with a search for lower electronic states (3 atoms): 6 s on 16 vCPUs (AMD EPYC).", "RPBE single point of the bulk crystal in our DFT code, with a search for lower electronic states (3 atoms): 6 s on 16 vCPUs (AMD EPYC).", "HSE06-D3(BJ) single point of the bulk crystal in our DFT code, with a search for lower electronic states (3 atoms): 100 s on 16 vCPUs (AMD EPYC).", "ωB97M-V single point of the bulk crystal in our DFT code, with a search for lower electronic states (3 atoms): 30 s on one H200."]}